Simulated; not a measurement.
{"formula": "PdIrVS4", "space_group": "Imma", "property": "plasma frequency and Fermi velocity", "method": {"name": "r²SCAN", "program": "The DFT code and BoltzTraP2 26.3.1", "known_error": "In our tests on 28 metals, its plasma frequencies missed the measured ones by 13% in the median and were mostly too high, most of all in the magnets Fe and FeSn, at 1.7 and 2.6 times the measured."}, "notes": ["BoltzTraP2 interpolated the bands from 343 irreducible k-points. The sums over the Fermi surface are at 300 K, without spin–orbit coupling. The plasma frequency is Drude's, unscreened. All electrons are taken to have one mean free path λ, which isn't calculated. Correlations that make electrons heavier are left out.", "These are the figures of the magnetic order that is given, and can change much with that order.", "The remaining notes are on the crystal's structure and ground state.", "Without a U, r²SCAN can turn an insulating sulfide or selenide with moments into a metal, as r²SCAN did GaV₄S₈ in our tests, though most such metals had no gap in HSE06 either.", "r²SCAN can give a metal moments that are too large, or that the real one lacks, and can choose the wrong order."], "caution": "The crystal's structure or ground state is in some doubt; see the notes after the results.", "values": {"plasma_frequency_eV": 2.03, "rms_fermi_velocity_1e5_m_per_s": 2.26, "resistivity_times_mean_free_path_1e-16_ohm_m2": 29.2, "lowest_plasma_frequency_eV": 1.54, "highest_plasma_frequency_eV": 2.28, "resistivity_times_mean_free_path_along_best_axis_1e-16_ohm_m2": 23.5, "resistivity_times_mean_free_path_along_worst_axis_1e-16_ohm_m2": 46.1, "spin_polarisation_of_current_percent": 7}, "structure": {"cell": {"a": 7.04, "b": 7.375, "c": 9.456}, "sites": [["Pd", "4e", 0, 0.25, 0.6265], ["Ir", "4a", 0, 0, 0], ["V", "4c", 0.25, 0.25, 0.25], ["S", "8h", 0, 0.0274, 0.2508], ["S", "8i", 0.2139, 0.25, -0.005]], "relaxed_in": "r²SCAN", "starting_structure": "a calculated one from the Alexandria database"}, "ground_state": {"method": "r²SCAN", "program": "dft", "energy_above_hull_meV_per_atom": 95, "magnetic_order": "ferromagnetic", "kind_of_order_is_decided_in_this_method": false}, "notes_on_the_results": {"notes": ["The plasma frequency is 2.28 eV along b, 2.18 along a and 1.54 along c, with a root mean square of 2.03.", "The resistivity times λ is 23.5 × 10⁻¹⁶ Ω m² along b, 26.0 along a and 46.1 along c, with a harmonic mean of 29.2.", "The mean plasma frequency is 1.48 eV for the majority spin and 1.38 eV for the minority spin, which add in squares. In these sums the two spins have 0.33 and 0.21 states per eV and atom, with root-mean-square velocities of 2.11 and 2.47 × 10⁵ m/s. With one relaxation time, the current's spin polarisation is 7%, in favour of the majority spin.", "The remaining notes are on the crystal's structure and ground state.", "The magnetic order is undecided, since the lowest states are too close to rank with confidence."]}, "run_times": {"this_property": ["r²SCAN single point with band energies, 5 runs (14 atoms, 8×8×8 k-mesh, spin-polarised): from 23 s (bands at 58 k-points) to 49 s (bands at 320 k-points) on 16 vCPUs (AMD EPYC), summing to 3.2 min.", "BoltzTraP2, band interpolation and Boltzmann transport, 3 runs (14 atoms, 12 bands): from 4 s (58 irreducible k-points) to 5 s (343 irreducible k-points) on 4 vCPUs (AMD EPYC), summing to 14 s.", "Together these used 53 vCPU-minutes."]}}